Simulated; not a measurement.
{"formula": "Ca2MgPt4Si3", "space_group": "P-4m2", "property": "plasma frequency and Fermi velocity", "method": {"name": "r²SCAN", "program": "The DFT code and BoltzTraP2 26.3.1", "known_error": "In our tests on 28 metals, its plasma frequencies missed the measured ones by 13% in the median and were mostly too high, most of all in the magnets Fe and FeSn, at 1.7 and 2.6 times the measured."}, "notes": ["BoltzTraP2 interpolated the bands from 720 irreducible k-points. The sums over the Fermi surface are at 300 K, without spin–orbit coupling. The plasma frequency is Drude's, unscreened. All electrons are taken to have one mean free path λ, which isn't calculated. Correlations that make electrons heavier are left out."], "structure": {"cell": {"a": 4.192, "c": 10.215}, "sites": [["Ca", "2g", 0, 0.5, 0.254], ["Mg", "1a", 0, 0, 0], ["Pt", "1c", 0.5, 0.5, 0.5], ["Pt", "1d", 0, 0, 0.5], ["Pt", "2g", 0, 0.5, 0.8573], ["Si", "1b", 0.5, 0.5, 0], ["Si", "2g", 0, 0.5, 0.6266]], "relaxed_in": "r²SCAN", "starting_structure": "a calculated one from the Alexandria database"}, "values": {"plasma_frequency_eV": 4.41, "rms_fermi_velocity_1e5_m_per_s": 5.22, "resistivity_times_mean_free_path_1e-16_ohm_m2": 13.9, "lowest_plasma_frequency_eV": 3.22, "highest_plasma_frequency_eV": 4.9, "resistivity_times_mean_free_path_along_best_axis_1e-16_ohm_m2": 11.0, "resistivity_times_mean_free_path_along_worst_axis_1e-16_ohm_m2": 29.3}, "ground_state": {"method": "r²SCAN", "program": "dft", "energy_above_hull_meV_per_atom": 11, "magnetic_order": "none"}, "notes_on_the_results": {"notes": ["The plasma frequency is 4.90 eV in the ab plane and 3.22 along c, with a root mean square of 4.41. On their own k-mesh, these sums have 0.49 states per eV and atom at the Fermi level.", "The resistivity times λ is 11.0 × 10⁻¹⁶ Ω m² in the ab plane and 29.3 along c, with a harmonic mean of 13.9."]}, "run_times": {"this_property": ["r²SCAN single point with band energies (10 atoms, 256 k-points, bands at 50 k-points): 23 s on 4 vCPUs (AMD EPYC).", "r²SCAN single point with band energies, 6 runs (10 atoms, 256 k-points): from 13 s (bands at 126 k-points) to 29 s (bands at 320 k-points) on 16 vCPUs (AMD EPYC), summing to 2.1 min.", "BoltzTraP2, band interpolation and Boltzmann transport, 4 runs (10 atoms, 8 bands): from 5 s (50 irreducible k-points) to 8 s (720 irreducible k-points) on 4 vCPUs (Intel Xeon), summing to 24 s.", "Together these used 37 vCPU-minutes."]}}